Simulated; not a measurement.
{"formula": "Y3Zn9Al2", "space_group": "Immm", "property": "surface energy and work function", "of": {"face": "(0 1 1)", "terminations": ["Zn, with Zn at 0.62 Å and YZnAl at 1.51 Å beneath it as cut", "Zn, with YZnAl at 0.88 Å beneath it as cut"]}, "method": {"name": "r²SCAN on a slab", "program": "dft", "known_error": "In our r²SCAN tests, work functions were 0.2 eV too low on average and up to 0.7 (37 faces of 16 crystals), and five elements' mean surface energies within 21% of measurement; compounds' are untested."}, "notes": ["The surface stress is rough: in our test on one face of a metal, it went from 0.8 to 1.9 N/m with the mesh and the thickness.", "The cut breaks 24.2 Y–Zn (3.06 to 3.44 Å), 12.1 Zn–Zn (2.64 to 2.72 Å), 6.0 Y–Al (3.14 Å) and 6.0 Zn–Al (2.82 Å) bonds per nm², for the two new faces together.", "The slab's two sides differ, so its energy and stress are their means, and any pair of numbers is in the order of the terminations.", "The slab is bare and stoichiometric. A learned potential (PET-OMat) chose its cut and starting positions, from which r²SCAN relaxed it, with its middle held. A reconstruction may have been missed, and no other thickness was tried."], "structure": {"cell": {"a": 4.223, "b": 9.328, "c": 12.593}, "sites": [["Y", "2a", 0, 0, 0], ["Y", "4i", 0, 0, 0.2997], ["Zn", "2d", 0.5, 0, 0.5], ["Zn", "8l", 0, 0.2773, 0.1393], ["Zn", "8l", 0, 0.3651, 0.3384], ["Al", "4h", 0, 0.2003, 0.5]], "relaxed_in": "r²SCAN", "starting_structure": "a calculated one from the Alexandria database", "slab": {"atoms": 28, "thickness_A": 15.0, "surface_cell": {"a": 4.22, "b": 8.12, "gamma": 74.9}}}, "values": {"mean_surface_energy_J_per_m2": 1.28, "work_function_eV": [4.16, 3.84], "mean_tensile_surface_stress_averaged_over_directions_N_per_m": -0.2, "outer_atoms_move_out_from_slab_middle_A": [{"Zn": -0.49}, {"Zn": -0.22}]}, "ground_state": {"method": "r²SCAN", "program": "dft", "energy_above_hull_meV_per_atom": 8, "magnetic_order": "none"}, "notes_on_the_results": {"notes": ["Another cut of this face gives 1.26 J/m²."]}, "run_times": {"this_property": ["The learned potential PET-OMat, first guess at the structure, which DFT may not use (14 atoms): 7 s on 4 vCPUs (AMD EPYC).", "The learned potential PET-OMat, screening and relaxations of candidate slabs, 3 runs (at most 112 atoms): from 38 s (1 face) to 5.4 min (13 faces) on 16 vCPUs, summing to 7.2 min.", "r²SCAN relaxation in a fixed cell, 4 runs (cell with vacuum, 5 steps): from 68 s (70 atoms, 12 k-points) to 2.0 min (56 atoms, 25 k-points) on 16 vCPUs (Intel Xeon), summing to 6.0 min.", "r²SCAN single point, 8 runs: from 40 s (70 atoms, 30 k-points, cell with vacuum) to 3.5 min (28 atoms, 91 k-points, cell with vacuum) on 16 vCPUs, summing to 15 min.", "Together these used 7.5 vCPU-hours.", "These runs were for 4 cuts of its faces together."]}}